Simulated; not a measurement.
{"formula": "AuSbSe", "space_group": "Cm", "property": "lattice thermal conductivity", "of": {"temperature_K": 600}, "method": {"name": "the phonons' Boltzmann equation with three-phonon, four-phonon and isotope scattering but none by electrons, and wave-like tunnelling between branches, on forces from r²SCAN+rVV10", "program": "The DFT code, phono3py 4.13 and FourPhonon 1.3, with our own scripts for the force constants", "known_error": "In our tests near 300 K, some in PBEsol, crystals that were too anharmonic for this method or had imaginary modes came out at 0.3 to 4 times the measured value."}, "notes": ["The crystal is taken as perfectly ordered, and any mixing of its elements on one kind of site, as in a solid solution, would usually lower the conductivity, and greatly if their masses differ widely.", "The supercells' electrons are smeared by 0.2 eV, which weakens any anomaly that comes from the Fermi surface.", "Wavevectors q are in the reciprocal axes of the conventional cell.", "The values leave out spin–orbit coupling."], "caution": "Some of these results are doubtful; see the notes after them.", "values": {"conductivity_W_per_m_K": null}, "structure": {"cell": {"a": 7.718, "b": 3.954, "c": 4.793, "beta": 91.77}, "sites": [["Au", "2a", 0, 0, 0], ["Sb", "2a", 0.3626, 0, 0.3007], ["Se", "2a", 0.6118, 0, 0.6946]], "relaxed_in": "r²SCAN+rVV10", "starting_structure": "a calculated one from the Alexandria database"}, "ground_state": {"method": "r²SCAN+rVV10", "program": "dft", "energy_above_hull_meV_per_atom": 38, "magnetic_order": "none"}, "notes_on_the_results": {"notes": ["The conductivity isn't settled, since in displacements as large as thermal motion's at 600 K the cubic forces are 30.3% of the harmonic ones, and we trust force constants of the lattice at rest only up to 30%. Its phonons' widths are on average 3.2% of their frequencies. The fitted force constants give no imaginary phonon.", "The solution itself came to 2.13 W/(m K), as a mean over directions. That and the figures below may be far off, and count as no values. In our tests, crystals that were too anharmonic mostly came out at 0.4 to 0.9 times their measured conductivities, but CuI at 4 times. The force constants were fitted to the forces in 252 randomly displaced supercells, without the long-range forces of Born charges, which need a gap.", "By direction, the solution came to 0.83 W/(m K) along a, 3.75 along b and 1.81 along c.", "In r²SCAN+rVV10 the crystal has no gap, or one of under 0.1 eV. Heat that electrons carry, which is most of a good metal's, is left out, and so is their scattering of phonons. In our test, InAs, InSb and black phosphorus, whose calculated gaps are under 0.1 eV, came within 13% of their measured conductivities. Cu, TiC and θ-TaN came within 15% of the lattice's part in published calculations that have that scattering, but W was 4 times as high. Al was about 2 to 3.5 times as high as published even without it. TiN, HfN, TaC and NbC, which were checked for their high values, were 4 to 9 times as high as published lattice parts.", "The heat capacity is 1.69 MJ/(m³ K). In displacements as large as classical thermal motion's, the cubic forces are 30% of the harmonic ones. The strongest bonds set that figure, which says little of a loosely held atom. Over all the modes, most of which carry little heat, the phonons' widths are on average 3.2% of their frequencies, and would be 1.6% without four-phonon scattering. Four-phonon collisions make 22% of the scattering of those that carry the heat.", "Half of the heat is carried by phonons below 39 cm⁻¹, and nine tenths below 66, in a spectrum that reaches 190 and whose widest gap runs from 151 to 161. Half is carried by free paths of over 13 nm, in modes that hold 3.4% of the heat capacity. Half is carried by phonons that are faster than 1.5 km/s, and half by those that live longer than 8.0 ps. These medians follow whichever modes still carry the heat, so more scattering can raise them. Those figures are of the mean over directions. In the worst one, half of the heat is carried by modes that hold 2.0% of the heat capacity, and the carriers' velocities have a median component that way of 0.77 km/s, and their lifetimes a median of 6.5 ps. In the best, those are 2.5%, 1.4 km/s and 7.5 ps.", "By frequency, in steps of 10 cm⁻¹ from zero, the shares of the heat are 4, 14, 13, 21, 18, 15, 7 and 4%, with 4% above 80. By branch, counted from the lowest at each wavevector, the first 6 carry 28, 39, 26, 3, 2 and 0%, and the other 3 together 1%.", "These are the 8 modes with the largest shares of the heat on this mesh of 5,814 wavevectors, each with its number of equivalent wavevectors, its frequency, speed and lifetime, and their joint share: branch 3 at q = (0, 1/19, 0), ×2, 16 cm⁻¹, 3.6 km/s, 63 ps, 1.5%; branch 3 at q = (0, 0, 1/17), ×2, 12 cm⁻¹, 3.0 km/s, 94 ps, 1.3%; branch 3 at q = (1/9, 1/19, 0), ×4, 19 cm⁻¹, 3.5 km/s, 32 ps, 1.2%; branch 2 at q = (0, 1/19, 1/17), ×4, 10 cm⁻¹, 1.8 km/s, 92 ps, 0.9%; branch 3 at q = (0, 1/19, 1/17), ×4, 22 cm⁻¹, 3.6 km/s, 18 ps, 0.7%; branch 2 at q = (1/9, 0, 0), ×2, 7 cm⁻¹, 2.2 km/s, 70 ps, 0.7%; branch 1 at q = (1/9, 0, 0), ×2, 6 cm⁻¹, 1.7 km/s, 110 ps, 0.6%; branch 3 at q = (1/9, 2/19, 0), ×4, 33 cm⁻¹, 3.3 km/s, 21 ps, 0.6%. The modes nearest Γ also stand for the longer waves that the mesh misses, so their shares, and those of the lowest frequencies, depend on the mesh. The four-phonon rates are sampled at random, so the lifetime and share of a mode that is scattered mostly that way can be far off.", "It would be 40% higher without four-phonon scattering, the same with one isotope of each element, and 6% lower by relaxation times, which treat every collision as resisting the flow. Tunnelling between modes gives 3% of it, or 0.06 W/(m K), which is left out of the shares of the heat above. Our own correction for the longest sound waves, which phono3py's mesh samples poorly, gives 5% of the conductivity. In grains of 100 nm, whose walls scatter every phonon, it is 1.74 W/(m K), or 82% as much. That includes 0.06 W/(m K) of tunnelling, which was calculated again with the walls' scattering added to the modes' widths. Of the heat in those grains, tunnelling aside, half is carried below 43 cm⁻¹ and nine tenths below 69, and the lowest three branches carry 92%. With tunnelling, the conductivity within such a grain is 0.71 W/(m K) along a, 3.10 along b and 1.41 along c.", "By the fitted force constants, the lowest optical mode at Γ is 85 cm⁻¹, with 50% of its kinetic energy on Au, 32% on Sb and 18% on Se; and the lowest mode of the waves that double the cell, at the zone-boundary point q = (1, 0, 0), is 32 cm⁻¹, moving the atoms mostly along b, with 54% of its kinetic energy on Au, 32% on Sb and 14% on Se. Under 40 cm⁻¹ the fit can be off by tens of cm⁻¹, and can hide a weak instability. A mode can be low because its atoms are heavy, so these shares needn't show which atom is held most loosely.", "A separate calculation of its harmonic spectrum, by frozen waves, found no imaginary mode at its own wavevectors.", "The remaining notes are on the crystal's structure and ground state.", "Another structure of this formula, one built by analogy with a form of AuSbTe, in space group C2/c, lies 37 meV per atom below the crystal."]}, "run_times": {"this_property": ["Drawing of randomly displaced supercells: 2 s on 4 vCPUs (AMD EPYC).", "r²SCAN+rVV10 single point, 256 runs: from 6 s (18 atoms, 36 k-points) to 60 s (30 atoms, 48 k-points) on 16 vCPUs, summing to 74 min.", "phono3py and FourPhonon, phonon Boltzmann transport with three-phonon scattering and randomly sampled four-phonon processes, after a fit of force constants to given forces (3 atoms, 5,814 three-phonon q-points): 10 min on 16 vCPUs (AMD EPYC).", "Together these used 22 vCPU-hours."]}}